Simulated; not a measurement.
{"formula": "Ba3IrO6", "space_group": "C2/m", "property": "effective masses", "method": {"name": "r²SCAN without spin–orbit coupling or phonons, as the bare bands' conductivity masses, averaged over each edge's carriers at 300 K", "program": "The DFT code and BoltzTraP2 26.3.1"}, "notes": ["A carrier's mass is the harmonic mean over directions.", "The distance to the next band is the least at one k-point, among the states within 0.1 eV of the edge.", "Spin–orbit coupling on its heavy atoms can change the masses markedly.", "The moments are held in their order, which a real crystal may have lost at 300 K. Another order, even of nearly the same energy, can halve or double a heavy mass.", "The remaining notes are on the crystal's structure and ground state.", "With spin–orbit coupling a gap in r²SCAN is usually too narrow, so it needn't be nearer the real one than the gap without.", "The magnetic orders were compared without spin–orbit coupling, which is strong on Ir, and can change which is lowest.", "r²SCAN can choose the wrong magnetic order, or give one to a crystal that really has none."], "caution": "Some of these results are doubtful; see the notes after them.", "values": {"electron_mass_mₑ": 1.7, "electron_masses_by_direction_mₑ": {"along b": 0.94, "along c": 1.5, "normal to the bc plane": 24}, "electron_density_of_states_mass_mₑ": 2.1, "effective_density_of_conduction_states_at_300_K_per_cm3": 7.7e+19, "distance_to_the_next_conduction_band_of_its_spin_eV": 0.25, "hole_mass_mₑ": 4.2, "hole_masses_by_direction_mₑ": {"along b": 2.4, "at 27° from the normal to the bc plane": 6.2, "at 27° from c": 7.3}, "hole_density_of_states_mass_mₑ": 6.0, "effective_density_of_valence_states_at_300_K_per_cm3": 3.6e+20, "distance_to_the_next_valence_band_of_its_spin_eV": 0.0}, "structure": {"cell": {"a": 10.491, "b": 6.074, "c": 6.325, "beta": 123.43}, "sites": [["Ba", "2a", 0, 0, 0], ["Ba", "4i", 0.2413, 0, 0.727], ["Ir", "2d", 0, 0.5, 0.5], ["O", "4i", 0.2924, 0, 0.2045], ["O", "8j", 0.054, 0.2756, 0.3451]], "relaxed_in": "r²SCAN", "starting_structure": "a calculated one from the Open Quantum Materials Database"}, "ground_state": {"method": "r²SCAN", "program": "dft", "energy_above_hull_meV_per_atom": 0, "magnetic_order": "antiferromagnetic"}, "notes_on_the_results": {"notes": ["The gap of these bands, 0.81 eV, is well under HSE06's, 1.95, so their edges may be other states than the real ones, or have other shapes.", "The magnetic cell is twice as large as the crystal's primitive cell. That folds the bands, so the next band can be the same one, brought from another wavevector.", "The remaining notes are on the crystal's structure and ground state.", "Without a U, the gap in r²SCAN of a compound with moments on an open d shell can be several times too narrow."], "on_the_method": {"known_error": "We have no test on magnets or on bands as narrow as its holes', whose masses depend strongly on the functional, and whose real carriers often hop as small polarons."}}, "run_times": {"this_property": ["r²SCAN single point with band energies, 5 runs (20 atoms, 108 k-points, spin-polarised): from 40 s (bands at 53 k-points) to 92 s (bands at 269 k-points) on 16 vCPUs, summing to 5.7 min.", "BoltzTraP2, band interpolation and Boltzmann transport (20 atoms, 14 bands, 571 irreducible k-points): 8 s on 4 vCPUs (AMD EPYC).", "Together these used 91 vCPU-minutes."]}}